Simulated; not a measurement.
{"formula": "C4H12AlLi", "space_group": "P2_1/c", "property": "relaxed structure and formation energy", "method": {"name": "r²SCAN+rVV10", "program": "dft", "known_error": "On molecular and organic crystals with hydrogen in our tests, none with a Hubbard U, it put 14 formation energies 0.1 eV per atom below their measured enthalpies, and made volumes 5% too small, on average. Its competing phases and elements may have used any of our builds. Put on one zero, their energies agreed within 0.13 meV per atom in nine of ten, but about one magnetic run in fifty ended in another state."}, "notes": ["The hull is built from a list of measured and predicted phases of these elements, in the same method. Most of those were relaxed by a learned potential and then loosely by DFT, which in a few left the potential's cell as it was.", "The formation energy leaves out zero-point energy, which matters with so much hydrogen.", "An organic compound can lie far above the hull and still keep, since its bonds change only over high barriers.", "The groups are judged by their atoms' distances, and leave out bonds to metals.", "A label such as C1 counts that element's sites, in the structure's order.", "The formation energy is relative to bcc Li, fcc Al, graphite and H₂ molecules.", "The gap in r²SCAN+rVV10 is typically 20 to 30% too narrow, by our tests."], "values": {"formation_energy_eV_per_atom": -0.226, "energy_above_hull_meV_per_atom": 45, "cohesive_energy_eV_per_atom": 3.8, "band_gap_eV": 4.9, "gap_is_direct": true, "least_direct_gap_eV": 4.9, "density_g_per_cm3": 0.96, "volume_Å3_per_atom": 9.07, "magnetic_order": "none", "covalent_groups_of_non_metals_per_formula_unit": {"CH3": 4}, "dimensions_of_bonding": 2, "is_polar": false, "nearest_neighbours_Å": {"C–H": 1.1, "Al–C": 2.0, "Li–C": 2.21}, "neighbours": {"Li": "4 C at 2.21 to 2.29 Å [LiC₄ tetrahedron, angles 97 to 118°]", "Al": "4 C at 2.00 to 2.04 Å [AlC₄ tetrahedron, angles 106 to 112°]", "C1, C2, C3 and C4": "3 H at 1.10 Å, 1 Al at 2.00 to 2.04 Å and 1 Li at 2.21 to 2.29 Å", "H1, H2, H3, H4, H5, H6, H7, H8, H9, H10, H11 and H12": "1 C at 1.10 Å"}, "shortest_distances_of_other_pairs_Å": {"Li–Al": 2.63}, "lowest_mixture_of_other_formulas": [{"formula": "CH4", "space_group": "I-43m", "share_of_atoms": 0.764, "formation_energy_eV_per_atom": -0.258, "structure_is_from": "the Materials Project"}, {"formula": "LiH", "space_group": "Fm-3m", "share_of_atoms": 0.111, "formation_energy_eV_per_atom": -0.48, "structure_is_from": "the Materials Project"}, {"formula": "Al4C3", "space_group": "R-3m", "share_of_atoms": 0.097, "formation_energy_eV_per_atom": -0.225, "structure_is_from": "the Materials Project"}, {"formula": "C", "share_of_atoms": 0.028}], "energy_above_that_mixture_meV_per_atom": 45}, "measured": ["The calculation began from the structure of COD 1512252 (Pourpoint et al., The Journal of Physical Chemistry C, 2013, doi:10.1021/jp4055044).", "Measured: volume 9.75 Å³/atom (100 K, diffraction)."], "structure": {"cell": {"a": 6.199, "b": 11.378, "c": 10.473, "beta": 117.81}, "sites": [["Li", "4e", 0.1671, 0.0651, 0.2731], ["Al", "4e", 0.2046, 0.6929, 0.254], ["C", "4e", 0.0949, 0.1558, 0.4363], ["C", "4e", 0.1968, 0.6337, 0.7849], ["C", "4e", 0.201, 0.6027, 0.4203], ["C", "4e", 0.5048, 0.6429, 0.241], ["H", "4e", 0.0306, 0.6096, 0.791], ["H", "4e", 0.0482, 0.6082, 0.4458], ["H", "4e", 0.0421, 0.1931, 0.5142], ["H", "4e", 0.1424, 0.0642, 0.4724], ["H", "4e", 0.1976, 0.5926, 0.6903], ["H", "4e", 0.2498, 0.5096, 0.4248], ["H", "4e", 0.2648, 0.2015, 0.4584], ["H", "4e", 0.3578, 0.6052, 0.8831], ["H", "4e", 0.3528, 0.6434, 0.5144], ["H", "4e", 0.388, 0.0859, 0.1663], ["H", "4e", 0.4479, 0.5934, 0.1404], ["H", "4e", 0.6148, 0.7189, 0.2428]], "relaxed_in": "r²SCAN+rVV10", "before_relaxation": {"source": "a measured one from the Crystallography Open Database", "space_group": "P2_1/c", "cell": {"a": 6.298, "b": 11.607, "c": 10.985, "beta": 119.03}, "sites": [["Li", "4e", 0.1699, 0.0535, 0.2629], ["Al", "4e", 0.1951, 0.6828, 0.2526], ["C", "4e", 0.1052, 0.1391, 0.4273], ["C", "4e", 0.1878, 0.646, 0.7724], ["C", "4e", 0.1979, 0.6071, 0.4193], ["C", "4e", 0.489, 0.6297, 0.2429], ["H", "4e", 0.044, 0.6235, 0.776], ["H", "4e", 0.0682, 0.6277, 0.4392], ["H", "4e", 0.071, 0.168, 0.492], ["H", "4e", 0.146, 0.056, 0.453], ["H", "4e", 0.1774, 0.6043, 0.6914], ["H", "4e", 0.2231, 0.5243, 0.4291], ["H", "4e", 0.261, 0.1726, 0.445], ["H", "4e", 0.323, 0.6155, 0.848], ["H", "4e", 0.342, 0.6421, 0.496], ["H", "4e", 0.391, 0.136, 0.181], ["H", "4e", 0.482, 0.541, 0.236], ["H", "4e", 0.487, 0.656, 0.169]]}}, "notes_on_the_results": {"notes": ["DFT reaches this structure both by itself and after a learned potential has taken the relaxation's first steps. No distortion of lower symmetry was looked for, except any that an order of spins or orbitals brings, so the crystal may be unstable against one.", "Its volume ends 7% smaller than in the measured structure from which it began. The calculation leaves out thermal and zero-point expansion.", "Through its 4 C, Li shares an edge with 1 Al, and corners with 2 Al. Through its 4 C, Al shares an edge with 1 Li, and corners with 2 Li.", "The strongest bonds, judged by their lengths, form layers, and the shortest contact between those is H–H at 2.29 Å. Between atoms other than H it is C–C at 3.85 Å.", "No moments survive from a start with parallel spins.", "The band gap is direct, at Γ."]}, "run_times": {"relaxation_and_ground_state": ["The learned potential PET-MAD, first guess at the structure, which DFT may not use (72 atoms): 35 s on 4 vCPUs (AMD EPYC).", "r²SCAN+rVV10 single point, 2 runs (72 atoms, 12 k-points, spin-polarised): 11 to 12 s each on 16 vCPUs (AMD EPYC).", "r²SCAN+rVV10 relaxation, 4 runs (72 atoms): from 21 s (60 k-points, 2 steps) to 28 s (20 k-points, 9 steps) on 16 vCPUs (AMD EPYC), summing to 1.7 min.", "r²SCAN+rVV10 single point with band energies, 2 runs (72 atoms, 20 k-points): 10 s (bands at 5 k-points) and 13 s (bands at 63 k-points) on 16 vCPUs (AMD EPYC).", "Together these used 42 vCPU-minutes."]}}